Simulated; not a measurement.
{"material": "amorphous La₂Hf₂O₇", "defect": "F in place of O", "method": "These results are calculated by density functional theory, in the hybrid HSE06 unless a key names another functional. The film is modelled by 6 periodic cells, with no surface, which were chosen from 8 for a low energy and a wide gap. First the learned potential PET-MAD-S 1.6 quenched them from the melt at about 80 K/ps, with springs to keep hot anions from pairing. r²SCAN then aged each by keeping whichever of over 100 local disturbances lowered it, and r²SCAN+rVV10 relaxed it to zero stress. Plain r²SCAN then relaxed its atoms once more. Each site is a random O atom of a cell. The film only relaxes about the defect, and isn't melted or annealed with it, so an impurity that was there during growth may be bonded otherwise. Our plane-wave PAW DFT code relaxed each charge at fixed volume and spin, first in r²SCAN (500 eV) from distorted starts and from the neighbouring charges' structures, and then in HSE06 (450 eV) from the best of those, at Γ. Spin–orbit coupling and zero-point motion are left out. Charged cells have Kumagai and Oba's correction, and vertical levels that of Gake et al., both in our own code, with the film's dielectric constants from perturbation theory in r²SCAN, at Γ in one to three of its cells.", "known_error": "In our tests, mostly on vacancies, H and main-group guests in oxides and nitrides, a site's thermodynamic level in HSE06 moved by 0.05 eV in VASP at the same structures (root mean square), by 0.2 in a cell four times as large, and by 0.2 with 60% more starts, which moved a mean of six sites by 0.1. Most hardly moved, and a few by 1 eV or more. Those starts moved HSE06's vertical levels by 0.4 eV, and formation energies in both HSE06 and r²SCAN by 0.2, apart from two sites in Si₃N₄. Where we compared them, HSE06's gaps of such cells lay from about 1.5 eV under measured ones (SiO₂ and AlN) to about 1 over (Nb₂O₅), so whether a level near an edge is in a real film's gap isn't settled.", "check_against_measurements": "In HSE06, eleven vertical levels in amorphous oxides were 0.9 eV from measured absorption, photoemission and detrapping energies (root mean square), which misses our bar of 0.6, though an absorption also has the attraction that these leave out. The error in a change was 1.2 eV, against 2.1 for predicting none. HSE06's thermodynamic levels in two silicate glasses failed against redox potentials in melts: under 80% of pairs were in order, and changes were worse than predicting none. A melt compensates each charge and these cells don't, and the errors follow the defect's charge, by about 1 eV for each unit.", "definitions": "A level is the Fermi level at which two relaxed charges are equal in energy, whatever barrier lies between them. A vertical level keeps the atoms of its first charge, and has no attraction between electron and hole. Each method's edges are its own highest filled and lowest empty levels of the same cell with nothing added. They can be tail states, and they and the film's own traps can lie on the miscoordinated atoms that a fast quench leaves. U is the level at which a charge gains an electron less that at which it loses one. It is given only at sites where every carrier is on or beside the defect, so its mean needn't be the difference of the mean levels. A carrier counts as spread if under about half of it lies in a sphere of 15 atoms' volume. So small a cell can't hold a shallow, hydrogen-like state. A state with no unpaired electron is spin-restricted. Each method has its own state of each charge, which is the lowest that it found, except that one with a spread carrier has to be 0.7 eV lower to count, and one with a carrier trapped elsewhere 0.5 eV. Charges that weren't tried can be lower, as the film itself can trap further carriers. A bond is any contact within 0.45 Å of the covalent radii's sum that no third atom bridges at over 80°. Formation energies have the Fermi level at the method's own valence edge, and exchange atoms with F₂ molecules and O₂ molecules. They leave out what the glass itself gained, where undoing the defect shows a gain.", "charges_tried": ["+1", "0", "−1"], "sites": 6, "levels": [{"charges": "+1/0", "above_valence_edge_in_hse06_ev": {"mean": 4.67, "standard_deviation": 0.28, "sites": 6}, "below_conduction_edge_in_hse06_ev": {"mean": 0.66, "standard_deviation": 0.28, "sites": 6}, "above_valence_edge_by_site_in_hse06_ev": [5.07, 4.31, 4.54, 4.53, 4.69, 4.91], "above_valence_edge_where_all_carriers_are_on_or_beside_the_defect_in_hse06_ev": {"mean": 4.99, "standard_deviation": 0.11, "sites": 2}, "above_valence_edge_in_r2scan_ev": {"mean": 3.78, "standard_deviation": 0.21, "sites": 6}, "notes_on_hse06": ["At 4 of the 6 sites a carrier lies mainly on the film's atoms beyond the defect's first neighbours at charge 0, in a trap that the film has anyway or that the defect made.", "At 2 of the 6 sites the spin changes on the atoms beside the F, and hardly on the F itself."]}, {"charges": "0/−1", "above_valence_edge_in_hse06_ev": {"mean": 4.54, "standard_deviation": 0.21, "sites": 6}, "below_conduction_edge_in_hse06_ev": {"mean": 0.79, "standard_deviation": 0.23, "sites": 6}, "above_valence_edge_by_site_in_hse06_ev": [4.32, 4.55, 4.91, 4.65, 4.4, 4.42], "above_valence_edge_where_all_carriers_are_on_or_beside_the_defect_in_hse06_ev": {"mean": 4.42, "sites": 1}, "above_valence_edge_in_r2scan_ev": {"mean": 3.86, "standard_deviation": 0.16, "sites": 6}, "notes_on_hse06": ["At 4 of the 6 sites a carrier lies mainly on the film's atoms beyond the defect's first neighbours at charge 0 and −1, in a trap that the film has anyway or that the defect made.", "At 1 of the 6 sites a carrier lies mainly on the film's atoms beyond the defect's first neighbours at charge −1, in a trap that the film has anyway or that the defect made.", "At 1 of the 6 sites the spin changes on the atoms beside the F, and hardly on the F itself."]}, {"charges": "+1/−1", "above_valence_edge_in_hse06_ev": {"mean": 4.61, "standard_deviation": 0.11, "sites": 6}, "below_conduction_edge_in_hse06_ev": {"mean": 0.72, "standard_deviation": 0.13, "sites": 6}, "above_valence_edge_by_site_in_hse06_ev": [4.69, 4.43, 4.72, 4.59, 4.55, 4.66], "above_valence_edge_where_all_carriers_are_on_or_beside_the_defect_in_hse06_ev": {"mean": 4.66, "sites": 1}, "above_valence_edge_in_r2scan_ev": {"mean": 3.82, "standard_deviation": 0.1, "sites": 6}, "notes_on_hse06": ["At 5 of the 6 sites a carrier lies mainly on the film's atoms beyond the defect's first neighbours at charge −1, in a trap that the film has anyway or that the defect made."]}], "vertical_levels": [{"from_charge": "0", "to_charge": "+1", "above_valence_edge_in_hse06_ev": {"mean": 3.78, "standard_deviation": 0.25, "sites": 2}, "below_conduction_edge_in_hse06_ev": {"mean": 1.53, "standard_deviation": 0.34, "sites": 2}, "above_valence_edge_by_site_in_hse06_ev": [3.95, null, null, null, null, 3.6], "notes_on_hse06": ["At 4 of the 6 sites there is no value, as a carrier lay away from the defect, the orbital nearest the gap wasn't the defect's, the changed state wasn't found on it, or a calculation failed. The mean leaves such sites out."]}], "u_by_charge_in_hse06_ev": {"0": {"mean": -0.49, "sites": 1}}, "states_in_hse06": [{"charge": "+1", "sites_where_it_is_the_lowest_of_the_charges_tried_somewhere_in_the_gap": 6, "sites_by_unpaired_electrons": {"0": 6}, "bonds_of_the_added_F": {"La": {"mean_number": 2.2, "mean_length_angstrom": 2.6}, "Hf": {"mean_number": 1.3, "mean_length_angstrom": 2.18}}, "formation_energy_in_hse06_ev": {"mean": -4.01, "standard_deviation": 0.23, "sites": 6}, "formation_energy_in_r2scan_ev": {"mean": -3.25, "standard_deviation": 0.24, "sites": 6}}, {"charge": "0", "sites_by_where_its_carriers_lie": {"some trapped elsewhere in the film": 4, "on or beside the defect": 2}, "sites_where_it_is_the_lowest_of_the_charges_tried_somewhere_in_the_gap": 3, "sites_by_unpaired_electrons": {"1": 6}, "sites_by_element_with_most_spin": {"Hf": 3, "La": 3}, "the_guests_spin_and_bonds_are_of": "the 2 of these sites with no carrier elsewhere", "spin_on_the_added_F_where_the_state_has_unpaired_electrons": {"mean": 0.07, "standard_deviation": 0.0, "sites": 2}, "bonds_of_the_added_F": {"La": {"mean_number": 2.5, "mean_length_angstrom": 2.57}, "Hf": {"mean_number": 1.5, "mean_length_angstrom": 2.33}}, "formation_energy_in_hse06_ev": {"mean": 0.67, "standard_deviation": 0.34, "sites": 6}, "formation_energy_in_r2scan_ev": {"mean": 0.53, "standard_deviation": 0.25, "sites": 6}}, {"charge": "−1", "sites_by_where_its_carriers_lie": {"some trapped elsewhere in the film": 5, "on or beside the defect": 1}, "sites_where_it_is_the_lowest_of_the_charges_tried_somewhere_in_the_gap": 6, "sites_by_unpaired_electrons": {"0": 4, "2": 2}, "sites_by_element_with_most_spin": {"Hf": 1, "La": 1}, "the_guests_spin_and_bonds_are_of": "the 1 of these sites with no carrier elsewhere", "bonds_of_the_added_F": {"La": {"mean_number": 2.0, "mean_length_angstrom": 2.58}, "Hf": {"mean_number": 1.0, "mean_length_angstrom": 2.09}}, "formation_energy_in_hse06_ev": {"mean": 5.21, "standard_deviation": 0.16, "sites": 6}, "formation_energy_in_r2scan_ev": {"mean": 4.39, "standard_deviation": 0.19, "sites": 6}}], "film": {"cells": 6, "atoms_in_a_cell": {"Hf": 20, "La": 20, "O": 70}, "atoms_of_all_its_cells_by_number_of_bonds_in_r2scan": {"Hf": {"5": 11, "6": 97, "7": 12}, "La": {"5": 4, "6": 22, "7": 49, "8": 41, "9": 4}, "O": {"2": 1, "3": 117, "4": 283, "5": 19}}, "density_in_r2scan_rvv10_g_per_cm3": 7.65, "static_dielectric_constant_in_r2scan": 21.95, "electronic_dielectric_constant_in_r2scan": 4.19, "gap_in_hse06_ev": 5.33, "gap_in_r2scan_ev": 4.24, "cells_found_to_trap_one_hole_stably_with_nothing_added_in_hse06": "6 of 6", "level_of_that_hole_above_valence_edge_in_hse06_ev": {"mean": 0.78, "standard_deviation": 0.09, "sites": 6}, "cells_found_to_trap_one_electron_stably_with_nothing_added_in_hse06": "6 of 6", "level_of_that_electron_above_valence_edge_in_hse06_ev": {"mean": 4.6, "standard_deviation": 0.2, "sites": 6}}, "run_times": ["a batch of r²SCAN relaxations in our DFT code, 94 runs (110 atoms): 16 to 1,239 s each on 16 vCPUs (AMD EPYC).", "a batch of HSE06 relaxations in our DFT code, 35 runs (2 to 110 atoms): 12 to 1,910 s each on 16 vCPUs (AMD EPYC, Intel Xeon).", "a batch of HSE06 single points in our DFT code, 2 runs (110 atoms): 52 to 198 s each on 16 vCPUs (AMD EPYC)."]}